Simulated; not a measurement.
{"subject": "SiGe with Tl on 1.56% of the Ge sites (3.7×10²⁰ cm⁻³)", "series": ["Dopants on 1.56% of the Ge sites of SiGe (3.7×10²⁰ cm⁻³)", "Tl on Ge in SiGe"], "host": {"name": "SiGe", "space_group": "F-43m", "conventional_vectors_ang": {"a": [5.547, 0.0, 0.0], "b": [0.0, 5.547, 0.0], "c": [0.0, 0.0, 5.547]}, "about": "Its lattice was relaxed beforehand in our DFT code, with r²SCAN. It's an ordered model of an alloy whose real crystals are usually disordered.", "conduction_edge_at": "0.83 of the way from Γ to X", "valence_edge_at": "Γ"}, "cell": {"about": "One neutral dopant in a periodic cell with the undoped lattice, so the dopants form an ordered array, all of them substitutional, with no pairs, clusters or compensating defects. It doesn't show whether so much can be dissolved, or how much of it would be active in a real sample. In particular, one neutral dopant can't form a negative DX centre by taking another's electron.", "formula": "Ge63Si64Tl", "nearest_dopants_apart_ang": 15.7, "vectors_ang": [[0.0, 11.094, 11.094], [11.094, 0.0, 11.094], [11.094, 11.094, 0.0]]}, "structure": {"method": "r²SCAN in VASP 6.6.1 (our patched build), on a k-mesh of 3×3×3, through Γ, with our own optimiser. PBEsol first relaxed 6 starts with no symmetry in a cell of 64 atoms: the dopant on its site, with its neighbours moved out or in, with a bond broken in either of two ways, and shaken. r²SCAN then relaxed the lowest few there, each with the symmetry that it nearly had, and the best once more with no symmetry and a bond stretched. The lowest, and up to three others that might be lower at this concentration, were then relaxed in this cell. A form with less symmetry is taken only if it's lower by about 0.03 eV. In r²SCAN, a dopant whose valence differs from the replaced atom's began with a moment, and unless one is given lost it, or was lower without it. A hybrid's own relaxation, which wasn't run, might trap a carrier that this leaves free.", "site": "Ge site, beside 4 Si", "point_group": "-43m", "keeps_the_site's_symmetry": true, "dopant's_move_ang": 0.0, "bonds_ang": ["Si 2.527", "Si 2.527", "Si 2.527", "Si 2.527"], "the_replaced_atom's_bonds_ang": ["Si 2.402", "Si 2.402", "Si 2.402", "Si 2.402"], "atoms_near_the_dopant_ang": ["Tl 0.000 0.000 0.000", "Si 1.459 -1.459 -1.459", "Si -1.459 1.459 -1.459", "Si -1.459 -1.459 1.459", "Si 1.459 1.459 1.459", "Ge 2.793 2.793 0.010", "Ge -2.793 -2.793 0.010", "Ge 2.793 0.010 2.793", "Ge -0.010 -2.793 2.793", "Ge -2.793 0.010 -2.793", "Ge -0.010 2.793 -2.793", "Ge 0.010 2.793 2.793", "Ge -2.793 -0.010 2.793", "Ge -2.793 2.793 -0.010", "Ge 0.010 -2.793 -2.793", "Ge 2.793 -0.010 -2.793", "Ge 2.793 -2.793 -0.010"]}, "lattice_strain": {"method": "r²SCAN in VASP 6.6.1 (our patched build): the doped cell's stress, less the undoped cell's and corrected for the plane waves' cutoff and the forces left on its atoms, over the host's stiffness. This is the strain that would free the cell, to first order, averaged over the dopant's orientations. It includes the free carriers' own effect. The bands below are at the undoped lattice, and the gap's further change is the undoped host's under this strain, in r²SCAN.", "known_error": "Against measured lattices, for 17 dopants in Si, Ge, diamond, GaAs, GaSb and two oxides, the median error in the strain over the dopants' density was 0.25 Å³, or 9%, with every sign right, which passed our check. In those oxides, Nb's in SrTiO₃ was 1% too large, and Sn's in In₂O₃ 37% too small. It has no layered host.", "mean_linear_strain_percent": 0.142, "linear_strain_over_the_dopants'_density_ang3": 3.87, "gap's_further_change_eV": 0.007}, "bands": {"method": "Each method is a self-consistent run in VASP 6.6.1 (our patched build) on the structure above, with a Gaussian smearing of 0.08 eV and no spin–orbit coupling. Our own script unfolds its orbitals by projecting them on the host's Bloch states. A doped cell's band edge is where most of the weight of the host's edge state has gone, so the dopant's own states may lie in the gap beyond it. Where the dopant splits degenerate states, an edge or valley is the mean of those that fold onto one k-point of the cell. Changes are from the same cell with no dopant, and an edge's own shift is against the mean potential at the cores of the host's atoms beyond the dopant's neighbours. A share on an atom is that of the weight within all the atoms' spheres. Carriers count as free where over half of their orbital (or 35%, if that gives a whole number of them) lies on the host's few states nearest the edge, or nearly all on its nearest dozen, and the edge itself holds some. Two filled orbitals that share one such state evenly count as one. The plane waves reach 330 eV, with the PAW files Ge_GW, Si_GW and Tl_d_GW. The undoped host's Fermi surface for that many carriers comes from fine k-meshes of its primitive cell, in the same method, at 0 K, and gives the rigid bands' values. The unfolded band's shift and slope at 4 pairs of k-points then give the values with the dopant, and those with the same carriers in a uniform background in its place. Those points lie away from the array's Bragg planes, on HSE06's surface for the nearest of 0.5, 1, 2 or 3 carriers in the cell. An ordered array also slows an orbital just by mixing in the host's states that it folds nearby, as a random alloy wouldn't. So the slope is divided by that which the same mixture of up to 14 of the nearest would have in the rigid bands. The Fermi level and the edges keep the array's repulsion between those states, except among nearly level ones, whose mean is taken. The optical mass is ne²/ε₀ωp², with ωp unscreened, so a measured plasma edge lies lower by about √ε∞. It has no enhancement by phonons. None of these functionals has the carriers' dynamical screening, which narrows a real doped crystal's gap, and only the hybrid has part of their exchange.", "known_error": "The masses missed our check against measured plasma energies: for 10 pairs of host and dopant, HSE06's median error was 32%, and the meta-GGAs' 19 to 34%. In HSE06, Mo in In₂O₃ got no mass, and counts as a miss. P in Ge was within 1%, Sn in In₂O₃ about 10% too light, C in GaAs 45% too heavy, and Nb in SrTiO₃ 65% too light. Two labs' masses for Al in ZnO themselves differ by a factor of 1.8. The rise of the absorption edge, or of the Fermi level over the valence edge, missed our check: for 10 donors in oxides and GaN, HSE06's was always above the measured one, by a median of 0.24 eV, or 82%, and the meta-GGAs' by 0.23 to 0.29 eV. It had the right order in 39 of the 41 pairs of one lab's samples that differ by over 0.05 eV. The gap's narrowing by carriers missed our check: for Si in β-Ga₂O₃ and Zn in GaAs, HSE06 gave only about 12% of that inferred from measurements, and the meta-GGAs about 5%. In our tests on F in ZnO and Al in Si, a cutoff of 620 eV with finer grids moved the meta-GGAs' change of gap, Fermi level and mass by at most 1%. For Al in 54 atoms of Si, a finer k-mesh moved HSE06's by 3%, 1% and under 1%. The array's shape matters. For 147 dopants in two shapes of cell, scaled to one concentration, r²SCAN's change of gap differed by a median of 0.012 eV (28% of it), and for one in ten by over 0.04 eV, or more than its own size. Between two shapes of cell, for 120 donors and acceptors in r²SCAN, the dopant's effect on the Fermi level differed by a median of 0.006 eV (2% of its depth), and for one in ten by over 0.04 eV (9%). Its effect on the mass differed by under 4% of the mass for nine in ten.", "r²SCAN, a meta-GGA": {"k_mesh": "5×5×5, through Γ", "spin": "It was run without spin.", "outcome": "Each dopant gives 1 free hole to the host's valence band, or 3.7×10²⁰ cm⁻³.", "undoped_gap_eV": 0.774, "gap_change_eV": -0.106, "conduction_edge": {"shift_eV": 0.027, "weight_kept_percent": 99, "on_the_dopant_percent": 0.6}, "valence_edge": {"shift_eV": 0.132, "weight_kept_percent": 84, "on_the_dopant_percent": 5.7, "split_between": [{"shift_eV": -0.442, "weight_percent": 15}, {"shift_eV": 0.132, "weight_percent": 84}]}, "next_valleys": [{"band": "conduction", "at": "L", "from_the_edge_when_undoped_eV": 0.421, "change_eV": -0.005}], "free_holes": {"with_the_dopant": {"fermi_level_below_the_valence_edge_eV": 0.183, "fermi_level_below_the_conduction_edge_eV": 0.851, "optical_mass_in_electron_masses": 0.312, "unscreened_plasma_energy_eV": 1.27}, "undoped_in_a_uniform_background": {"gap_change_eV": 0.008, "fermi_level_below_the_valence_edge_eV": 0.19, "optical_mass_in_electron_masses": 0.292, "unscreened_plasma_energy_eV": 1.32}, "undoped_with_rigid_bands": {"fermi_level_below_the_valence_edge_eV": 0.19, "optical_mass_in_electron_masses": 0.292, "unscreened_plasma_energy_eV": 1.32, "states_at_the_fermi_level_per_eV_cm3": 3e+21}, "rigid_bands'_change_with_spin_orbit_coupling": {"fermi_level's_depth_eV": 0.053, "optical_mass_percent": 15}}, "band_at_the_fermi_surface": {"slope_over_the_undoped_band's": 0.93, "at_each_pair_of_k_points": [0.94, 0.94, 0.93, 0.93], "with_only_the_seven_nearest_put_down_to_the_array": 0.93, "with_the_array's_own_slowing": 0.84, "weight_kept_percent": 78, "on_the_dopant_percent": 6.4, "mostly_in_its_shell": "p", "on_the_replaced_atom_when_undoped_percent": 0.9}}, "TASK, a meta-GGA made for band gaps": {"k_mesh": "5×5×5, through Γ", "spin": "It was run without spin.", "outcome": "Each dopant gives 1 free hole to the host's valence band, or 3.7×10²⁰ cm⁻³.", "undoped_gap_eV": 1.105, "gap_change_eV": -0.117, "conduction_edge": {"shift_eV": 0.028, "weight_kept_percent": 99, "on_the_dopant_percent": 0.6}, "valence_edge": {"shift_eV": 0.144, "weight_kept_percent": 85, "on_the_dopant_percent": 5.8, "split_between": [{"shift_eV": -0.501, "weight_percent": 14}, {"shift_eV": 0.144, "weight_percent": 85}]}, "next_valleys": [{"band": "conduction", "at": "L", "from_the_edge_when_undoped_eV": 0.541, "change_eV": -0.007}], "free_holes": {"with_the_dopant": {"fermi_level_below_the_valence_edge_eV": 0.202, "fermi_level_below_the_conduction_edge_eV": 1.191, "optical_mass_in_electron_masses": 0.287, "unscreened_plasma_energy_eV": 1.33}, "undoped_in_a_uniform_background": {"gap_change_eV": 0.009, "fermi_level_below_the_valence_edge_eV": 0.213, "optical_mass_in_electron_masses": 0.267, "unscreened_plasma_energy_eV": 1.37}, "undoped_with_rigid_bands": {"fermi_level_below_the_valence_edge_eV": 0.213, "optical_mass_in_electron_masses": 0.267, "unscreened_plasma_energy_eV": 1.38, "states_at_the_fermi_level_per_eV_cm3": 2.7e+21}}, "band_at_the_fermi_surface": {"slope_over_the_undoped_band's": 0.93, "at_each_pair_of_k_points": [0.93, 0.93, 0.93, 0.93], "with_only_the_seven_nearest_put_down_to_the_array": 0.93, "with_the_array's_own_slowing": 0.84, "weight_kept_percent": 78, "on_the_dopant_percent": 6.8, "mostly_in_its_shell": "p", "on_the_replaced_atom_when_undoped_percent": 1.0}}, "LAK, a meta-GGA made for gaps and bonding": {"k_mesh": "5×5×5, through Γ", "spin": "It was run without spin.", "outcome": "Each dopant gives 1 free hole to the host's valence band, or 3.7×10²⁰ cm⁻³.", "undoped_gap_eV": 1.111, "gap_change_eV": -0.123, "conduction_edge": {"shift_eV": 0.027, "weight_kept_percent": 99, "on_the_dopant_percent": 0.6}, "valence_edge": {"shift_eV": 0.15, "weight_kept_percent": 81, "on_the_dopant_percent": 6.7, "split_between": [{"shift_eV": -0.408, "weight_percent": 18}, {"shift_eV": 0.15, "weight_percent": 81}]}, "next_valleys": [{"band": "conduction", "at": "L", "from_the_edge_when_undoped_eV": 0.451, "change_eV": -0.006}], "free_holes": {"with_the_dopant": {"fermi_level_below_the_valence_edge_eV": 0.174, "fermi_level_below_the_conduction_edge_eV": 1.162, "optical_mass_in_electron_masses": 0.339, "unscreened_plasma_energy_eV": 1.22}, "undoped_in_a_uniform_background": {"gap_change_eV": 0.007, "fermi_level_below_the_valence_edge_eV": 0.187, "optical_mass_in_electron_masses": 0.307, "unscreened_plasma_energy_eV": 1.28}, "undoped_with_rigid_bands": {"fermi_level_below_the_valence_edge_eV": 0.187, "optical_mass_in_electron_masses": 0.307, "unscreened_plasma_energy_eV": 1.28, "states_at_the_fermi_level_per_eV_cm3": 3.1e+21}}, "band_at_the_fermi_surface": {"slope_over_the_undoped_band's": 0.91, "at_each_pair_of_k_points": [0.91, 0.91, 0.9, 0.9], "with_only_the_seven_nearest_put_down_to_the_array": 0.9, "with_the_array's_own_slowing": 0.79, "weight_kept_percent": 72, "on_the_dopant_percent": 7.8, "mostly_in_its_shell": "p", "on_the_replaced_atom_when_undoped_percent": 0.9}}, "no_result": {"HSE06": "It wasn't run in this cell."}, "agreement": "The methods agree on the number of free carriers. At the undoped lattice the gap narrows in r²SCAN, TASK and LAK. Against the rigid bands', the optical mass changes by no more than 8% in r²SCAN and TASK, and rises in LAK. That difference may be due to the correction for the array, rather than to the functionals."}, "run_times": ["PBEsol relaxation of a doped cell in VASP, 6 runs (64 atoms): 276 to 406 s each on 8 vCPUs (AMD EPYC).", "r²SCAN relaxation of a doped cell in VASP (64 atoms): 384 s on 16 vCPUs (AMD EPYC).", "r²SCAN relaxation of a doped cell in VASP, 2 runs (64 to 128 atoms): 805 to 1,237 s each on 32 vCPUs (AMD EPYC, Intel Xeon).", "r²SCAN bands of the doped cell in VASP (128 atoms): 1,665 s on 32 vCPUs (Intel Xeon).", "r²SCAN stress of the doped cell in VASP (128 atoms): 2,838 s on 32 vCPUs (AMD EPYC).", "r²SCAN stress of the undoped cell in VASP (128 atoms): 1,662 s on 32 vCPUs (AMD EPYC).", "r²SCAN bands of the undoped cell in VASP (128 atoms): 986 s on 32 vCPUs (AMD EPYC).", "r²SCAN bands of the undoped cell with carriers in a uniform background in VASP (128 atoms): 1,625 s on 32 vCPUs (AMD EPYC).", "TASK bands of the doped cell in VASP (128 atoms): 1,732 s on 32 vCPUs (AMD EPYC).", "TASK bands of the undoped cell in VASP (128 atoms): 1,532 s on 32 vCPUs (AMD EPYC).", "TASK bands of the undoped cell with carriers in a uniform background in VASP (128 atoms): 2,264 s on 32 vCPUs (AMD EPYC).", "LAK bands of the doped cell in VASP (128 atoms): 2,053 s on 32 vCPUs (AMD EPYC).", "LAK bands of the undoped cell in VASP (128 atoms): 1,574 s on 32 vCPUs (AMD EPYC).", "LAK bands of the undoped cell with carriers in a uniform background in VASP (128 atoms): 1,281 s on 32 vCPUs (AMD EPYC)."]}